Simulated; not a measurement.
{"subject": "Segregation of Sn in place of Ir to the Σ3 (112)[1-10] symmetric tilt boundary of IrAl (CsCl type)", "series": ["Guests in place of Ir at the Σ3 (112)[1-10] symmetric tilt boundary of IrAl (CsCl type), in which the guest changes", "Sn in place of Ir at the grain boundaries of IrAl (CsCl type), in which the boundary changes"], "method": "Plane-wave PAW r²SCAN, at a cutoff of 570 eV, with no spin–orbit coupling, zero-point energy or entropy. The periodic cell has 160 sites and one guest for every 0.88 nm² of the boundary, 9.9 Å from its images. Its size is fixed, and its second boundary, whose atoms are held, is 12.4 Å away. The learned potential PET-MAD proposed forms at the boundary from 30 starts. r²SCAN relaxed 3 of those forms, mostly the likeliest to be lowest. The perfect crystal, in a cell of 128 sites, was searched likewise. Throughout, the perfect crystal included, the guest replaces one Ir atom. It may prefer another sort of site, which isn't compared here. A guest beside a vacancy wasn't tried, and a large one may lie lower there. Relaxations ran to 0.015 eV/Å, looser than the program's default, on 4 k-points with a Gaussian smearing of 0.25 eV. Each energy is a single point on 27 k-points, at a smearing of 0.15 eV, with a search for lower electronic states, extrapolated to no smearing. In those the program solves a few k-points and interpolates to the rest, which isn't its default, and the search's trials take a coarser mesh. The other cells' meshes are about as dense. The other methods are such single points on r²SCAN's lowest structures, scaled to their own volume of IrAl: PBEsol (330 eV, lengths × 0.9984) and RPBE (330 eV, lengths × 1.0128). Neighbours are an element's atoms up to 1.25 times as far as its nearest. A segregation energy is a form's energy less that of the guest's lowest form in the perfect crystal, so a negative one means that the boundary binds it. Whether the guest would dissolve or precipitate isn't tested.", "known_errors": "In our tests on 6 cases in conducting compounds, twice the area moved the lowest segregation energy by 0.03 eV on average (3% of the mean size, and at most 0.05 eV), and the change in the work of separation by 0.02 eV on average (2% of the mean size, and at most 0.03 eV). Harder searches on other potentials found a form over 0.05 eV lower, in the bulk or at the boundary, in 1 of 20 random cases, and on the faces in 1 of 20. The wider cells were of NiAl, RuAl and TiN, the searches were in those, ZrN and TaN, and neither had a silicide or an antisite. Perfect IrAl is barely stable against vacancies, and in r²SCAN slightly unstable. ", "lab_check": "Too few measurements could be compared to pass or fail our segregation energies in conducting compounds. Against the only one, a loosely measured free energy in NiAl, r²SCAN bound the guest too strongly, by 438% of the measured size.", "clean_boundary": {"method": "r²SCAN", "crystal": "CsCl type", "sigma": 3, "disorientation_deg": 60.0, "energy_J_m2": 0.603, "excess_volume_A": 0.17, "work_of_separation_J_m2": 4.16, "roomiest_hole_radius_A": 1.9, "roomiest_hole_radius_in_the_bulk_A": 1.67, "repeat_in_coincidence_cells": 1, "found_by": "A search of 1,282 trials on interatomic potentials, ranked by the learned PET-MAD, varied the grains' slide, the boundary's number of atoms and its repeat, at the crystal's composition. r²SCAN relaxed the lowest candidates, and this is the lowest of those that ended soundly, or the simplest that ties with it."}, "in_the_perfect_crystal": [{"form": "in place of Ir", "r²SCAN": {"site_without_the_guest": {"neighbours": "8 Al at a mean 2.59 Å and 6 Ir at a mean 2.99 Å", "Voronoi_volume_A3": 13.4}, "guest_to_neighbours_A": {"Al": [2.71, 2.71, 2.71, 2.71, 2.71, 2.71, 2.71, 2.71], "Ir": [2.97, 2.97, 2.97, 2.97, 2.97, 2.97]}, "guest_Voronoi_volume_A3": 14.7, "largest_move_of_the_host_A": 0.12, "guest_Bader_charge_e": -0.28}}], "at_the_boundary": [{"form": "in place of Ir, 1.4 Å from the plane", "such_places_per_nm2": 9.11, "r²SCAN": {"site_without_the_guest": {"neighbours": "7 Al at a mean 2.59 Å and 6 Ir at a mean 2.95 Å", "Voronoi_volume_A3": 13.9}, "guest_to_neighbours_A": {"Ir": [2.61, 2.91, 2.92, 3.0, 3.05, 3.06], "Al": [2.73, 2.75, 2.75, 2.75, 2.76, 2.8, 2.8]}, "guest_Voronoi_volume_A3": 15.4, "largest_move_of_the_host_A": 0.21, "guest_Bader_charge_e": -0.04, "segregation_energy_eV": -1.61}}, {"form": "in place of Ir, on the plane (the roomiest site)", "such_places_per_nm2": 4.56, "r²SCAN": {"site_without_the_guest": {"neighbours": "8 Al at a mean 2.63 Å and 6 Ir at a mean 3.05 Å", "Voronoi_volume_A3": 14.2}, "guest_to_neighbours_A": {"Al": [2.63, 2.77, 2.77, 2.82, 2.86, 2.86, 2.87, 2.87], "Ir": [2.89, 2.89, 2.89, 2.89, 3.16, 3.17]}, "guest_Voronoi_volume_A3": 15.7, "largest_move_of_the_host_A": 0.23, "guest_Bader_charge_e": -0.26, "segregation_energy_eV": -0.75}}, {"form": "in place of Ir, 2.5 Å from the plane (the tightest site)", "such_places_per_nm2": 9.11, "r²SCAN": {"site_without_the_guest": {"neighbours": "8 Al at a mean 2.60 Å and 6 Ir at a mean 3.00 Å", "Voronoi_volume_A3": 13.5}, "guest_to_neighbours_A": {"Al": [2.68, 2.71, 2.71, 2.72, 2.74, 2.74, 2.74, 2.78], "Ir": [2.85, 2.86, 3.03, 3.04, 3.04, 3.07]}, "guest_Voronoi_volume_A3": 14.9, "largest_move_of_the_host_A": 0.2, "guest_Bader_charge_e": -0.19, "segregation_energy_eV": -0.43}}], "lowest_form": {"segregation_energy_eV": {"r²SCAN": -1.61, "PBEsol": -1.48, "RPBE": -1.44}, "agreement": "The methods agree on the sign. In r²SCAN, PBEsol and RPBE the boundary binds the guest. They span 0.17 eV, or 11% of the largest."}, "cohesion": {"method": "The cell is parted at a cut whose work is within 3% of the least that was found for the clean boundary, by 13 Å of vacuum, with a dipole correction, and relaxed. The change in the work of separation is the guest's energy on the faces less that in its lowest form at the boundary (Rice and Wang's measure), so a positive one strengthens it and a negative one embrittles it. This is ideal brittle parting, with no plasticity, and it matters only as far as the guest gathers there. r²SCAN relaxed 3 of the potential's forms on the faces.", "lab_check": "Too few measurements could be compared to pass or fail our changes to cohesion in conducting compounds. r²SCAN had the right sign for 0 of 2 guests that mechanical tests find to strengthen NiAl's boundaries, or for 2 of 2 with the guest left where the cut finds it. No other compound was checked.", "with_the_guest_in_its_lowest_form_on_or_just_under_either_face": {"form": "1.5 Å beyond the outermost plane of a face that ends in Al and Ir, with one Ir site left empty on the other face", "r²SCAN": {"site_without_the_guest": {"neighbours": "5 Al at a mean 2.51 Å and 3 Ir at a mean 2.92 Å"}, "guest_to_neighbours_A": {"Ir": [2.64, 2.64, 3.14], "Al": [2.87, 3.58, 3.58]}, "largest_move_of_the_host_A": 0.26, "guest_Bader_charge_e": 0.51, "change_in_work_function_eV": -0.02, "segregation_energy_eV": -6.35}, "change_in_work_of_separation_eV_per_guest": {"r²SCAN": -4.74, "PBEsol": -4.51, "RPBE": -4.25}, "at_this_coverage": {"r²SCAN": {"J_m2": -0.86, "percent_of_the_clean_work": -20.8}}, "agreement": "The methods agree on the sign. In r²SCAN, PBEsol and RPBE it lowers the work of separation of the boundary. They span 0.49 eV, or 10% of the largest."}, "with_the_guest_left_where_that_cut_finds_it": "the same form"}, "structure": {"about": "The lowest form at the boundary, relaxed in r²SCAN, in Å, from the guest outwards. The boundary is normal to z.", "cell": [[8.467, 5.185, 0.0], [-8.467, 5.185, 0.0], [0.0, 0.0, 24.784]], "atoms": "Sn 0.00 0.00 0.00; Ir 0.00 0.02 2.61; Al 0.00 2.73 -0.07; Al 2.22 0.96 -1.29; Al -2.23 0.96 -1.29; Al 0.00 -2.75 -0.10; Al 0.00 -0.86 -2.62; Al 2.30 -0.88 1.34; Al -2.30 -0.88 1.34; Ir 2.05 -1.65 -1.25; Ir -2.05 -1.65 -1.25; Ir 0.00 1.74 -2.45; Ir 2.15 1.77 1.25; Ir -2.16 1.77 1.25; Al 0.00 -2.56 2.58; Al 0.00 2.62 2.60; Ir 2.11 -3.43 1.26; Ir -2.12 -3.43 1.26; Ir 4.24 0.03 -0.13; Ir -4.24 0.03 -0.13; Ir 0.00 -3.42 -2.55; Ir 2.11 0.05 -3.73; Ir -2.12 0.05 -3.73; Ir 2.13 3.50 -1.28; Ir -2.13 3.50 -1.28; Al 2.12 0.93 3.75; Al -2.12 0.93 3.75; Ir 2.11 -1.67 3.80; Ir -2.12 -1.67 3.80; Al 4.21 -2.57 -0.09; Al -4.22 -2.57 -0.09; Al 4.22 -0.82 -2.50; Al 2.11 -2.54 -3.73; Al -2.11 -2.54 -3.73; Al -4.23 -0.82 -2.50; Ir 4.26 0.06 2.66; Ir -4.27 0.06 2.66; Al 0.00 4.35 -2.51; Al 2.11 2.65 -3.72; Al 0.00 0.92 -4.94; Al -2.12 2.65 -3.72; Al 0.00 -0.80 5.01; Ir 0.00 -5.18 -0.14; Ir 0.00 -1.69 -4.99; Ir 4.26 1.79 -2.55; Ir -4.26 1.79 -2.55; Ir 0.00 1.79 5.03; Ir 2.11 3.51 3.79; Ir -2.12 3.51 3.79; Al 4.24 -2.56 2.61; Al -4.24 -2.56 2.61; Ir 0.00 -5.14 2.63; Ir 0.00 3.50 -4.94; Ir 0.00 -3.39 5.04; Al 6.34 -0.84 1.27; Al -6.34 -0.84 1.27; Al 6.35 0.91 -1.25; Al -6.35 0.91 -1.25; Al 0.00 -4.28 -4.96; Al 4.23 0.92 -4.96; Ir 2.12 0.07 6.24; Al -4.24 0.92 -4.96; Ir -2.12 0.07 6.24; Al 2.12 -0.81 -6.19; Al -2.12 -0.81 -6.19; Al 4.24 -0.80 5.02; Al -4.24 -0.80 5.02; Al 0.00 4.38 5.01; Ir 4.23 -1.67 -4.95; Ir -4.23 -1.67 -4.95; Ir 2.11 1.79 -6.16; Ir -2.12 1.79 -6.16; Ir 4.24 1.80 5.04; Ir -4.24 1.80 5.05; Al 2.12 -2.52 6.24; Al -2.12 -2.52 6.24; Al 2.11 2.66 6.23; Al -2.12 2.66 6.23; Ir 2.11 -3.40 -6.18; Ir -2.12 -3.40 -6.17; Ir 6.35 0.05 -3.73; Ir 0.00 0.07 -7.37; Ir -6.35 0.05 -3.73; Al 6.37 0.93 3.77; Al -6.37 0.93 3.77; Al 0.00 0.93 7.45; Ir 0.00 -1.66 7.46; Al 0.00 -2.53 -7.42; Al 0.00 2.66 -7.40; Ir 0.00 3.52 7.45; Ir 4.23 0.07 -7.37; Ir -4.24 0.07 -7.37; Al 0.00 -4.25 7.46; Al 4.23 0.93 7.46; Al -4.24 0.93 7.46; Ir 4.23 -1.66 7.46; Ir -4.24 -1.66 7.46; Al 4.23 -2.52 -7.40; Al -4.24 -2.52 -7.40; Al 6.35 -0.81 -6.18; Al -6.35 -0.81 -6.18; Ir 6.35 0.07 6.24; Ir -6.36 0.07 6.24; Al 2.11 0.93 -8.65; Al -2.12 0.93 -8.65; Al 2.11 -0.80 8.68; Al -2.12 -0.80 8.68; Ir 0.00 -5.13 -7.37; Ir 2.11 -1.65 -8.62; Ir -2.12 -1.65 -8.62; Ir 2.11 1.80 8.67; Ir -2.12 1.80 8.67; Ir 2.11 -3.38 8.68; Ir -2.12 -3.39 8.67; Ir 2.11 3.53 -8.62; Ir -2.12 3.53 -8.62; Al 0.00 -0.77 -9.81; Ir 0.00 0.07 9.87; Ir 0.00 1.81 -9.78; Al 0.00 -2.52 9.90; Al 0.00 2.67 9.90; Ir 0.00 -3.37 -9.78; Al 4.23 -0.77 -9.81; Al -4.24 -0.77 -9.81; Ir 4.23 0.07 9.87; Ir -4.24 0.07 9.87; Al 0.00 4.42 -9.81; Al 6.35 0.93 -8.65; Al -6.35 0.93 -8.65; Al 6.35 -0.80 8.68; Al -6.35 -0.80 8.68; Ir 4.23 1.81 -9.78; Ir -4.24 1.81 -9.78; Al 4.23 -2.52 9.90; Al -4.24 -2.52 9.90; Ir 0.00 -5.11 9.87; Ir 2.11 0.11 -11.14; Ir -2.12 0.11 -11.14; Al 2.11 0.94 11.15; Al -2.12 0.94 11.15; Ir 2.11 -1.65 11.12; Ir -2.12 -1.65 11.12; Al 2.11 -2.48 -11.14; Al -2.12 -2.48 -11.14; Al 2.11 2.70 -11.14; Al -2.12 2.70 -11.14; Ir 2.11 3.54 11.12; Ir -2.12 3.54 11.12; Al 0.00 -0.77 12.31; Ir 0.00 1.81 12.28; Ir 0.00 -3.37 12.28; Ir 6.35 0.11 -11.14; Ir -6.35 0.11 -11.14; Al 6.35 0.94 11.15; Al -6.35 0.94 11.15; Al 4.23 -0.77 12.31; Al -4.24 -0.77 12.31; Al 0.00 4.42 12.31; Ir 4.23 1.81 12.28; Ir -4.24 1.81 12.28"}, "run_times": ["relaxations with the learned potential PET-MAD, which propose the guest's sites, 3 runs (128 to 160 atoms): 48 to 178 s each on 16 vCPUs (AMD EPYC, Intel Xeon).", "r²SCAN relaxation, 7 runs (128 to 160 atoms): 106 to 621 s each on 8 vCPUs (AMD EPYC, Intel Xeon).", "r²SCAN single point, with a search for lower electronic states, in the DFT code (128 atoms): 34 s on one H200.", "r²SCAN single point, with a search for lower electronic states, in the DFT code, 5 runs (128 to 160 atoms): 497 to 2,468 s each on 16 vCPUs (AMD EPYC, AMD EPYC 9755, Intel Xeon).", "PBEsol stresses of the perfect crystal, for its lattice, in the DFT code (2 atoms): 8 s on 16 vCPUs (AMD EPYC).", "PBEsol single point, with a search for lower electronic states, in the DFT code, 3 runs (128 to 160 atoms): 79 to 387 s each on 16 vCPUs (AMD EPYC).", "PBEsol single point, with a search for lower electronic states, in the DFT code, 3 runs (128 to 160 atoms): 16 to 24 s each on one H200.", "RPBE stresses of the perfect crystal, for its lattice, in the DFT code (2 atoms): 8 s on 16 vCPUs (AMD EPYC).", "RPBE single point, with a search for lower electronic states, in the DFT code, 3 runs (128 to 160 atoms): 115 to 355 s each on 16 vCPUs (AMD EPYC, Intel Xeon).", "RPBE single point, with a search for lower electronic states, in the DFT code, 3 runs (128 to 160 atoms): 19 to 29 s each on one H200.", "r²SCAN single point, with a search for lower electronic states, in the DFT code, 2 runs (160 atoms): 49 to 74 s each on one H100.", "r²SCAN relaxation (160 atoms): 16 s on one H200.", "r²SCAN relaxation, 4 runs (160 atoms): 211 to 542 s each on 16 vCPUs (AMD EPYC, Intel Xeon)."]}